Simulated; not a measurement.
{"formula": "C40H24N2Ni2O10", "space_group": "P-1", "property": "one free layer's structure and bands, and the energy to peel it off the crystal", "method": {"name": "r²SCAN+rVV10, with HSE06 for the gap that is marked so", "program": "dft", "known_error": "Layers with moments or a Hubbard U are all but untested against measurement, and in our tests of r²SCAN+rVV10 on others its exfoliation energies lay within the wide scatter of measurements for three crystals and 35% under the one measurement for a fourth, the gaps of 11 monolayers were on average a fifth narrower than tunnelling spectra give on a substrate (which itself narrows them), and the ionisation energies of three dichalcogenides were within 0.15 eV of the usual values on a substrate, so that with the narrow gaps their affinities came out 0.4 to 0.6 eV too large, while wide-gap BN's ionisation energy was 1.5 eV too small. Those tests were all without HSE06."}, "notes": ["Energies are for each Å² that the layer has in the crystal.", "Here k is in the reciprocal vectors of the layer's cell.", "The layer is polar, so its ionisation energies and affinities are for its lower face and then its upper one, by the heights in its structure.", "The layer's values leave out spin–orbit coupling.", "The free layer keeps the order of spins that it has within the crystal, though the crystal as a whole is antiferromagnetic, and no other was tried.", "The shortest contact between the crystal's layers is H–O.", "The layer was relaxed with about 14 Å of vacuum between its images, keeping its symmetry, and wasn't tested for distortions or unstable vibrations.", "The space group and the ground state are the bulk crystal's, as are the sizes of the errors in the later notes, though their warnings about the method hold for the layer too.", "The remaining notes are on the crystal's structure and ground state.", "Without a U, the gap in r²SCAN+rVV10 of a compound with moments on an open d shell can be several times too narrow.", "r²SCAN+rVV10 can choose the wrong magnetic order, or give one to a crystal that really has none."], "caution": "Some of these results are doubtful; see the notes after them.", "structure": {"free_layer": {"layer_group_in_its_standard_setting": "p1", "cell": {"a": 9.017, "b": 13.417, "gamma": 107.28}, "columns": ["element", "x", "y", "height_Å", "moment_within_its_sphere_μB"], "atoms": [["N", 0.2181, 0.5682, -0.18, -0.05], ["N", 0.1884, 0.0862, 0.131, 0.05], ["H", 0.266, 0.2516, -7.811, 0.0], ["H", 0.2006, 0.4085, -7.02, 0.0], ["H", 0.3252, 0.1303, -6.17, 0.0], ["H", 0.1924, 0.4418, -4.576, 0.0], ["H", 0.5463, 0.3401, -3.424, 0.0], ["H", 0.7885, 0.394, -2.095, 0.0], ["H", 0.116, 0.7419, -2.081, 0.0], ["H", 0.1233, 0.5583, -2.06, 0.0], ["H", 0.4459, 0.0305, -1.85, 0.0], ["H", 0.0274, 0.8658, -1.552, 0.0], ["H", 0.0274, 0.0498, -1.384, 0.0], ["H", 0.6945, 0.0849, -0.552, 0.0], ["H", 0.7031, 0.5702, 0.645, 0.0], ["H", 0.3739, 0.9323, 1.558, 0.0], ["H", 0.3525, 0.1124, 1.616, 0.0], ["H", 0.3126, 0.5896, 1.708, 0.0], ["H", 0.3011, 0.7699, 1.924, 0.0], ["H", 0.9487, 0.6225, 1.982, 0.0], ["H", 0.6152, 0.256, 1.986, 0.0], ["H", 0.8543, 0.3076, 3.357, 0.0], ["H", 0.2139, 0.2081, 4.493, 0.0], ["H", 0.0672, 0.5105, 6.224, 0.0], ["H", 0.2027, 0.2347, 6.95, 0.0], ["H", 0.1303, 0.3872, 7.811, 0.0], ["Ni", 0.2134, 0.4205, -0.189, -1.5], ["Ni", 0.1891, 0.233, 0.153, 1.5], ["C", 0.2632, 0.2672, -6.75, 0.0], ["C", 0.2267, 0.3553, -6.307, 0.0], ["C", 0.2962, 0.1989, -5.833, 0.0], ["C", 0.2224, 0.3745, -4.946, 0.0], ["C", 0.2935, 0.218, -4.466, 0.0], ["C", 0.2546, 0.306, -4.022, 0.0], ["C", 0.337, 0.1426, -3.546, 0.0], ["C", 0.5764, 0.284, -2.782, 0.0], ["C", 0.48, 0.1811, -2.716, 0.0], ["C", 0.2391, 0.3235, -2.564, 0.0], ["C", 0.7125, 0.3147, -2.046, 0.0], ["C", 0.5219, 0.1099, -1.889, 0.0], ["C", 0.7562, 0.2427, -1.254, 0.0], ["C", 0.1628, 0.6096, -1.214, 0.0], ["C", 0.1576, 0.7114, -1.203, 0.0], ["C", 0.659, 0.1401, -1.17, 0.0], ["C", 0.1026, 0.9168, -0.833, 0.0], ["C", 0.1002, 0.0191, -0.744, 0.0], ["C", 0.912, 0.2735, -0.598, 0.0], ["C", 0.2082, 0.7735, -0.071, 0.01], ["C", 0.2008, 0.8816, -0.001, -0.01], ["C", 0.4902, 0.3804, 0.57, 0.0], ["C", 0.27, 0.6269, 0.898, 0.0], ["C", 0.2927, 0.9533, 0.903, 0.0], ["C", 0.2828, 0.054, 0.942, 0.0], ["C", 0.2651, 0.7286, 0.996, 0.0], ["C", 0.7395, 0.5135, 1.226, 0.0], ["C", 0.6448, 0.4101, 1.242, 0.0], ["C", 0.8749, 0.5424, 1.968, 0.0], ["C", 0.6892, 0.336, 1.99, 0.0], ["C", 0.1624, 0.3279, 2.535, 0.0], ["C", 0.8235, 0.3653, 2.75, 0.0], ["C", 0.9173, 0.469, 2.752, 0.0], ["C", 0.0582, 0.5055, 3.607, 0.0], ["C", 0.1458, 0.3427, 3.998, 0.0], ["C", 0.1031, 0.4282, 4.482, 0.0], ["C", 0.1807, 0.2733, 4.893, 0.0], ["C", 0.099, 0.4437, 5.858, 0.0], ["C", 0.1748, 0.2887, 6.261, 0.0], ["C", 0.1343, 0.3743, 6.744, 0.0], ["O", 0.2642, 0.0502, -3.591, 0.0], ["O", 0.2494, 0.4141, -2.161, -0.04], ["O", 0.2139, 0.2433, -1.83, 0.02], ["O", 0.9876, 0.3693, -0.6, -0.03], ["O", 0.9608, 0.2013, -0.137, 0.03], ["O", 0.4395, 0.4534, 0.172, -0.03], ["O", 0.4169, 0.2843, 0.5, 0.03], ["O", 0.1796, 0.4076, 1.802, -0.02], ["O", 0.1605, 0.2389, 2.125, 0.04], ["O", 0.1293, 0.5981, 3.707, 0.0]], "relaxed_in": "r²SCAN+rVV10"}, "bulk_crystal": {"cell": {"a": 9.385, "b": 9.114, "c": 11.758, "alpha": 74.42, "beta": 79.31, "gamma": 65.23}, "sites": [["N", "2i", 0.241, 0.0232, 0.2619], ["H", "2i", -0.0059, 0.4413, 0.8868], ["H", "2i", 0.0851, 0.7017, 0.23], ["H", "2i", 0.0631, 0.1877, 0.1558], ["H", "2i", 0.2544, 0.3673, 0.4875], ["H", "2i", 0.2327, 0.1816, 0.9709], ["H", "2i", 0.2592, 0.3113, 0.2849], ["H", "2i", 0.2773, 0.5298, 0.1086], ["H", "2i", 0.3433, 0.4961, 0.6051], ["H", "2i", 0.3779, 0.1619, 0.8227], ["H", "2i", 0.4334, 0.8595, 0.3531], ["H", "2i", 0.4855, 0.1518, 0.4075], ["H", "2i", 0.485, 0.4062, 0.9364], ["Ni", "2i", 0.0937, 0.0244, 0.4088], ["C", "2i", 0.0061, 0.3455, 0.7349], ["C", "2i", 0.0365, 0.2317, 0.5571], ["C", "2i", 0.0506, 0.4234, 0.7996], ["C", "2i", 0.0795, 0.3251, 0.6223], ["C", "2i", 0.173, 0.4777, 0.7537], ["C", "2i", 0.1878, 0.1116, 0.1562], ["C", "2i", 0.1991, 0.3826, 0.5752], ["C", "2i", 0.2234, 0.5494, 0.8306], ["C", "2i", 0.237, 0.8174, 0.6224], ["C", "2i", 0.2472, 0.4561, 0.6412], ["C", "2i", 0.2854, 0.1064, 0.0523], ["C", "2i", 0.3649, 0.5922, 0.7923], ["C", "2i", 0.3643, 0.3383, 0.2624], ["C", "2i", 0.3739, 0.7167, 0.6946], ["C", "2i", 0.3732, 0.4622, 0.1654], ["C", "2i", 0.395, 0.9282, 0.2661], ["C", "2i", 0.4461, 0.006, 0.0546], ["C", "2i", 0.4924, 0.5028, 0.8611], ["C", "2i", 0.4903, 0.2497, 0.3322], ["C", "2i", 0.4996, 0.9172, 0.166], ["O", "2i", 0.0624, 0.8293, 0.389], ["O", "2i", 0.1022, 0.8314, 0.6732], ["O", "2i", 0.1054, 0.2138, 0.4557], ["O", "2i", 0.16, 0.56, 0.9306], ["O", "2i", 0.265, 0.8816, 0.516]], "relaxed_in": "r²SCAN+rVV10", "starting_structure": "a measured one from the Crystallography Open Database"}}, "values": {"exfoliation_energy_meV_per_Å2": null, "layer_band_gap_eV": null, "layer_spacing_in_the_crystal_Å": 7.08, "shortest_contact_between_layers_Å": 2.36}, "ground_state": {"method": "r²SCAN+rVV10", "program": "dft", "energy_above_hull_meV_per_atom": 213, "magnetic_order": "antiferromagnetic"}, "notes_on_the_results": {"notes": ["The state of the free layer is in doubt, since its cell was still changing at our limit on its steps. So the relaxed layer's figures are unreliable, and none is given as a value. Its structure is given as its runs left it.", "The layer changes its shape when it's freed, with atoms moving by up to 2.2 Å.", "The layer's gap comes out indirect, with its valence top at k = (0.5, 0) and its conduction bottom at k = (0, 0.5), but by under 0.1 eV, too little for the method to settle.", "In HSE06, by the DFT code, at the same positions and without spin–orbit coupling or a dipole correction, the layer's gap is 3.50 eV. The crystal's gap in HSE06 is 3.63 eV."]}, "run_times": {"this_property": ["r²SCAN+rVV10 single point, 5 runs (78 atoms, spin-polarised): from 40 s (24 k-points) to 72 s (6 k-points, cell with vacuum) on 16 vCPUs (AMD EPYC), summing to 4.3 min.", "r²SCAN+rVV10 relaxation in a fixed cell, 12 runs (78 atoms, 6 k-points, spin-polarised, cell with vacuum): from 2.4 min (10 steps) to 7.1 min (22 steps) on 16 vCPUs (AMD EPYC), summing to 51 min.", "r²SCAN+rVV10 single point with band energies, 2 runs (78 atoms, 6 k-points, spin-polarised, cell with vacuum): 6.2 min (bands at 42 k-points) and 6.4 min (bands at 46 k-points) on 16 vCPUs (AMD EPYC).", "HSE06 single point with band energies, 2 runs (78 atoms, spin-polarised): 77 s (8 k-points, bands at 1 k-point) and 6.9 min (4 k-points, bands at 3 k-points, cell with vacuum) on 32 vCPUs (AMD EPYC).", "Together these used 22 vCPU-hours."]}}